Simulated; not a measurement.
{"formula": "Cr2Co3Ir3", "space_group": "P-6m2", "property": "optical response and colour of a metal", "method": {"name": "r²SCAN", "program": "dft", "known_error": "In our tests on 21 metals, its reflectance near 633 nm missed the measured one by 4 percentage points in the median, but by 19 to 28 in copper, TiN and AuAl₂, and in an earlier test by 38 in VN."}, "notes": ["The spectrum is that of independent particles, without local fields or spin–orbit coupling. The free electrons' damping isn't calculated, but taken as 0.1 eV. The transitions between bands are smeared by 0.1 eV, and their lifetimes, which would smooth peaks and dips, are left out.", "A reflectance is a flat surface's at normal incidence, and the colour is that of its mirror reflection in daylight. They and ε are means over polarisations. The film is free-standing and has that mean ε, and the sunlight is AM1.5G. The sphere is far smaller than the wavelength, and a value for a range is a mean over photon energy.", "These are the figures of the magnetic order that is given, and can change much with that order. The plasma energy and colour can be far off if the moments are false.", "The lowest plasmon is taken as the first energy at which ε₁ rises through zero with an ε₂ under 2, or under 5 if that zero is sharp.", "The remaining notes are on the crystal's structure and ground state.", "r²SCAN puts the magnetic metals Cr, Fe and Co too low in energy beside many of their compounds, so one that has been made can seem unstable, most of all where that element is among its competing phases.", "r²SCAN can give a metal moments that are too large, or that the real one lacks, and can choose the wrong order."], "values": {"unscreened_plasma_energy_of_free_electrons_eV": 4.01, "polarisation_of_plasmon_and_onset": "none, as they are those of the mean ε", "lowest_plasmon_eV": null, "interband_onset_eV": null, "reflectance_percent": {"450 nm": 64, "550 nm": 68, "633 nm": 67, "650 nm": 67}, "permittivity_at_633_nm": {"ε1": -0.76, "ε2": 47}, "interband_ε2": {"0.5 eV": 91, "0.75 eV": 47, "1 eV": 37, "1.25 eV": 37, "1.5 eV": 47, "2 eV": 45, "3 eV": 21, "5 eV": 7.9}, "plasmonic_quality_−ε1/ε2_at_633_nm": 0.02, "colour_CIELAB": {"L*": 86, "a*": -2, "b*": 3, "C*": 4}, "sunlight_absorbed_by_an_opaque_piece_percent": 34, "daylight_through_a_10_nm_film_percent": 9, "width_of_hyperbolic_range_eV": 0.0, "absorption_of_a_small_sphere_in_water_um2_per_um3": {"400 to 700 nm": 8.5, "700 to 1350 nm": 2.7}, "mean_interband_ε2_from_800_to_2500_nm": 47}, "structure": {"cell": {"a": 5.327, "c": 4.167}, "sites": [["Cr", "1a", 0, 0, 0], ["Cr", "1d", "1/3", "2/3", 0.5], ["Co", "3j", 0.5008, 0.4992, 0], ["Ir", "3k", 0.8315, 0.1685, 0.5]], "relaxed_in": "r²SCAN", "starting_structure": "a calculated one from the Open Quantum Materials Database"}, "ground_state": {"method": "r²SCAN", "program": "dft", "energy_above_hull_meV_per_atom": 73, "magnetic_order": "ferrimagnetic"}, "notes_on_the_results": {"notes": ["The free electrons' plasma energy is 4.01 eV (4.0 across c and 4.1 along c). The mean ε₁ first rises through zero at 0.90 eV, but with an ε₂ of 40 that is too damped to count as a plasmon. The mean ε has no plasmon up to 24 eV.", "Up to 8 eV, the mean ε₂ of the transitions between bands has a local peak of 53 at 1.7 eV. It is already over 1 at 0.3 eV, the lowest energy that is looked at, so no onset is given.", "At 633 nm, by axis, ε is 4.8 + 50i across c and −12 + 41i along c. Depending on the polarisation, it reflects 66% across c and 70% along c, a contrast of 4 points.", "The absorption of a small sphere of it in water has no strong, clear peak between 0.5 and 5 eV, but rises to 58 μm² per μm³ by 5 eV. The sphere's plasmon needs ε₁ near −3.5 and a small ε₂.", "From 1.69 eV to 2.12 eV, ε₁ is negative for one polarisation and positive for another, and that is the widest of several such stretches. But to count as hyperbolic it has to be larger in size than ε₂ in both, and no such range is 0.05 eV wide. Within that stretch it comes nearest at 1.82 eV, where ε is 9.4 + 49i across c and −9.3 + 49i along c."]}, "run_times": {"this_property": ["r²SCAN single point with independent-particle optics (8 atoms, 1,200 k-points, 140 bands, k·p interpolation between the k-points, spin-polarised): 5.0 min on 4 vCPUs (Intel Xeon)."]}}